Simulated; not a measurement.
{"formula": "C11H14N2O5", "space_group": "P-1", "property": "orbital make-up of the electronic states", "method": {"name": "r²SCAN+rVV10, with Löwdin's projections of the states", "program": "our DFT code", "known_error": "In our tests on 61 crystals, our DFT code and VASP agreed within 0.05 eV on a centre and 1 point on a share nine times in ten, but another choice of orbitals often changes a share by 10 to 60% of itself, and typically moves a centre by 0.1 eV, or by 0.3 for an early metal's d and 0.7 for a metal's p."}, "notes": ["Our DFT code projects the states on free atoms' orbitals, made orthogonal by Löwdin's method, and our own script averages over energy, so counts and shares are approximate.", "A shell's centre is the mean energy of the middle 80% of its filled states, over all its element's atoms, and its marks are the means around their 10% and 90% points. Its count includes its share of the bonds, so a formally empty shell has one too.", "What a shell has below the lowest energy that is counted, as in the 2s bands of N, O and F, is left out, so its count can be short.", "Energies are from the valence-band top, and states are counted down to −12 eV. A shell may have gaps between its marks, so its centre is a mean and needn't be a level. Weight in a distant band can pull a mark far out, and the centre too.", "The shares of the highest filled and the lowest empty state are means over any states that are degenerate with them. Those within 0.3 eV can differ, since a flatter band nearby can outweigh that state.", "The rest of the states lies in shells that aren't named, such as most elements' outer s, or in no orbital, as between the atoms.", "The remaining notes are on the crystal's structure and ground state.", "In a crystal of molecules, the gap in r²SCAN+rVV10 was typically 35 to 45% narrower than by G₀W₀ in our tests."], "caution": "The crystal's structure or ground state is in some doubt; see the notes after the results.", "structure": {"cell": {"a": 8.559, "b": 8.334, "c": 9.299, "alpha": 70.46, "beta": 62.48, "gamma": 80.37}, "sites": [["C", "2i", 0.0445, 0.2638, 0.038], ["C", "2i", 0.0105, 0.7842, 0.2126], ["C", "2i", 0.1491, 0.1588, 0.7948], ["C", "2i", 0.1164, 0.6874, 0.9674], ["C", "2i", 0.1775, 0.1901, 0.9191], ["C", "2i", 0.1438, 0.7076, 0.0987], ["C", "2i", 0.2387, 0.6143, 0.7092], ["C", "2i", 0.285, 0.068, 0.6716], ["C", "2i", 0.3527, 0.1453, 0.9248], ["C", "2i", 0.3228, 0.4894, 0.1846], ["C", "2i", 0.4933, 0.1205, 0.758], ["H", "2i", 0.0679, 0.2808, 0.1368], ["H", "2i", 0.1345, 0.528, 0.7477], ["H", "2i", 0.2212, 0.452, 0.3149], ["H", "2i", 0.2221, -0.0409, 0.6796], ["H", "2i", 0.2121, 0.74, 0.6368], ["H", "2i", 0.3401, 0.0269, 0.027], ["H", "2i", 0.3164, 0.4129, 0.1123], ["H", "2i", 0.3941, 0.8902, 0.8124], ["H", "2i", 0.3902, 0.2435, 0.9564], ["H", "2i", 0.3656, 0.5663, 0.6317], ["H", "2i", 0.4526, 0.4742, 0.1822], ["H", "2i", 0.4177, 0.1145, 0.429], ["H", "2i", 0.3821, 0.9246, 0.2364], ["H", "2i", 0.5187, 0.2401, 0.6557], ["O", "2i", 0.0752, 0.6841, 0.4428], ["O", "2i", 0.0549, 0.957, 0.3384], ["O", "2i", 0.255, 0.6229, 0.853], ["O", "2i", 0.3023, 0.6681, 0.1045], ["O", "2i", 0.344, 0.1831, 0.508], ["N", "2i", 0.0483, 0.81, 0.3424], ["N", "2i", 0.4335, -0.0019, 0.7123]], "relaxed_in": "r²SCAN+rVV10", "starting_structure": "a measured one from the Crystallography Open Database"}, "values": {"filled_shells": {"C 2p": {"electrons_per_atom": 2.7, "centre_eV": -5.12, "lower_mark_eV": -9.1, "upper_mark_eV": -1.3}, "H 1s": {"electrons_per_atom": 0.7, "centre_eV": -5.31, "lower_mark_eV": -9.7, "upper_mark_eV": -2.1}, "O 2p": {"electrons_per_atom": 4.4, "centre_eV": -3.93, "lower_mark_eV": -8.2, "upper_mark_eV": -1.0}, "N 2p": {"electrons_per_atom": 2.8, "centre_eV": -5.75, "lower_mark_eV": -9.5, "upper_mark_eV": -0.5}}, "shares_within_0.3_eV_of_the_valence_band_top_percent": {"C 2p": 52, "O 2p": 23, "N 2p": 16, "H 1s": 5, "the rest": 4}, "shares_within_0.3_eV_of_the_conduction_band_bottom_percent": {"O 2p": 51, "N 2p": 35, "C 2p": 10, "H 1s": 1, "the rest": 3}, "shares_of_the_highest_filled_state_percent": {"C 2p": 56, "O 2p": 23, "N 2p": 13, "H 1s": 4, "the rest": 4}, "shares_of_the_lowest_empty_state_percent": {"O 2p": 50, "N 2p": 34, "C 2p": 12, "H 1s": 1, "the rest": 3}}, "ground_state": {"method": "r²SCAN+rVV10", "program": "our DFT code", "energy_above_hull_meV_per_atom": 344, "magnetic_order": "none"}, "notes_on_the_results": {"notes": ["The remaining notes are on the crystal's structure and ground state.", "The crystal's relaxation moved far from the starting structure.", "Its cell's c ends 6% longer than in the measured structure from which it began, which is beyond the usual error."]}, "run_times": {"this_property": ["Our DFT code, r²SCAN+rVV10 single point with density of states (64 atoms, 4×4×4 k-mesh, 392-point k-mesh for the density of states): 4.6 min on 16 vCPUs (Intel Xeon)."]}}